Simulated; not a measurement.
{"formula": "Y4C5", "space_group": "Pbam", "property": "electric field gradients and quadrupole couplings", "method": {"name": "r²SCAN", "program": "dft", "known_error": "In our tests on 74 crystals, 83 quadrupole couplings of various elements lay typically 10% from the measured ones, and within 25% four times in five, though small ones can be far off."}, "notes": ["The gradients are for atoms at rest. Vzz is the tensor's principal value of largest size. A site's number counts its element's sites in the structure's order."], "caution": "Some of these results are doubtful; see the notes after them.", "structure": {"cell": {"a": 6.592, "b": 11.964, "c": 3.673}, "sites": [["Y", "4g", 0.1067, 0.1957, 0], ["Y", "4h", 0.2434, 0.9574, 0.5], ["C", "2a", 0, 0, 0], ["C", "4h", 0.0991, 0.656, 0.5], ["C", "4h", 0.1388, 0.7645, 0.5]], "relaxed_in": "r²SCAN", "starting_structure": "a calculated one from the Materials Project"}, "values": {"sites": {"Y1": {"Vzz_1e21_V_per_m2": 6.97, "asymmetry": 0.86}, "Y2": {"Vzz_1e21_V_per_m2": -6.84, "asymmetry": 0.36}, "C1": {"Vzz_1e21_V_per_m2": 0.58, "asymmetry": 0.51, "Vzz_axis": "at 88° to its shortest bond (to Y)"}, "C2": {"Vzz_1e21_V_per_m2": -5.16, "asymmetry": 0.11, "Vzz_axis": "towards a neighbouring C"}, "C3": {"Vzz_1e21_V_per_m2": -4.14, "asymmetry": 0.1, "Vzz_axis": "towards a neighbouring C"}}}, "ground_state": {"method": "r²SCAN", "program": "dft", "energy_above_hull_meV_per_atom": 0, "magnetic_order": "none"}, "notes_on_the_results": {"notes": ["By Löwdin's projections, C1's p orbital along the axis of Vzz holds 1.14 electrons, and the two across it 1.15 each on average; C2's p orbital along the axis of Vzz holds 1.24 electrons, and the two across it 0.98 each on average; C3's p orbital along the axis of Vzz holds 1.20 electrons, and the two across it 1.03 each on average. These counts move charge from anions to cations, so they compare only between sites with like neighbours, and to about 0.03 electron. They can explain a change of tens of percent in a gradient, but no smaller one.", "At Y1 and Y2, a coarser mesh of k-points may change the gradient by up to a quarter, or by 0.04 × 10²¹ V/m² where it is small.", "Where the asymmetry is near 1, Vzz's sign and axis say little."]}, "run_times": {"this_property": ["r²SCAN single point with electric field gradients, 2 runs (18 atoms): 10 s (300 k-points) and 18 s (624 k-points) on 16 vCPUs (Intel Xeon).", "r²SCAN single point (18 atoms, 300 k-points): 14 s on 16 vCPUs (Intel Xeon).", "Together these used 11 vCPU-minutes."]}}